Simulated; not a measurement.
{"formula": "Sr3V2O8", "space_group": "R-3m", "property": "band gap under pressure", "method": {"name": "r²SCAN, from cells of slightly less and more volume with the shape and atoms relaxed, at 0 K", "program": "dft", "known_error": "In our tests of r²SCAN on nine mostly stiff crystals without moments, the gap's dE/d ln V was on average 1.0 eV from the measured one and its dE/dP 7 meV per GPa, though a soft crystal's error per GPa can be many times that."}, "notes": ["The remaining notes are on the crystal's structure and ground state.", "In our tests on thirteen oxides of pentavalent V, the gap in r²SCAN was from 13% narrower than the measured one to 30% wider, and more often wider."], "caution": "Some of these results are doubtful; see the notes after them.", "values": {"gap_slope_with_pressure_meV_per_GPa": 14.7, "gap_slope_with_log_volume_eV": -1.29, "least_direct_gap_slope_with_log_volume_eV": -1.18, "hydrostatic_bulk_modulus_GPa": 87.6}, "structure": {"cell": {"a": 5.609, "c": 20.119}, "sites": [["Sr", "3a", 0, 0, 0], ["Sr", "6c", 0, 0, 0.202], ["V", "6c", 0, 0, 0.4061], ["O", "6c", 0, 0, 0.3219], ["O", "18h", 0.1659, 0.8341, 0.5652]], "relaxed_in": "r²SCAN", "starting_structure": "a calculated one from the Open Quantum Materials Database"}, "ground_state": {"method": "r²SCAN", "program": "dft", "energy_above_hull_meV_per_atom": 0, "band_gap_eV": 4.1, "magnetic_order": "none"}, "notes_on_the_results": {"notes": ["With 2% less and more volume (steps of 0.02 in ln V), and the shape and atoms relaxed, the pressure changes by +1.83 and −1.67 GPa, which is a bulk modulus of 87.6 GPa. Each 1% of volume changes a by 0.43% and c by 0.14%.", "The r²SCAN gap changes by +25 meV when squeezed and by −26 meV when stretched, so dE/d ln V is −1.29 eV and dE/dP is 14.7 meV per GPa.", "The least direct gap changes by +23 meV when squeezed and by −24 meV when stretched, so its dE/d ln V is −1.18 eV and its dE/dP is 13.5 meV per GPa.", "Its elastic constants didn't settle whether the structure is mechanically stable, and these results are for it with its symmetry kept.", "The remaining notes are on the crystal's structure and ground state.", "The crystal's relaxation began in space group C2 with 13 atoms in the primitive cell, and ended within 0.03 Å of the higher symmetry of space group R-3m."]}, "run_times": {"this_property": ["r²SCAN relaxation in a fixed cell, 7 runs (13 atoms, 240 k-points): from 11 s (1 step) to 28 s (5 steps) on 16 vCPUs (AMD EPYC), summing to 2.3 min.", "r²SCAN single point with band energies, 3 runs (13 atoms, 48 k-points): from 18 s (bands at 61 k-points) to 20 s (bands at 51 k-points) on 4 vCPUs (AMD EPYC), summing to 57 s.", "Together these used 40 vCPU-minutes."]}}